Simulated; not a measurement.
{"formula": "Cd", "space_group": "P6_3/mmc", "property": "the elastic constants, and the bulk, shear and Young's moduli", "method": {"name": "small strains, starting from the crystal as relaxed in OFR2", "program": "VASP 6.6.1", "run_in": "OFR2", "as_run": ["VASP strained the relaxed crystal, in OFR2."], "by_quantity": ["bulk modulus: OFR2, Hill's mean"], "in_general": "The cell is strained slightly along each independent direction, its atoms are relaxed, and the elastic constants are read from the stresses, in the ground state's own method and magnetic order. The moduli are Hill's means for a dense polycrystal at 0 K. They say how a perfect crystal gives at first, and nothing of when it yields or breaks. Our DFT code, VASP or ABINIT gives the forces and stresses, and our own scripts fit the constants to them. Outside our DFT code they also relax the atoms, and they correct VASP's stress for its cutoff."}, "notes": ["VASP strained the relaxed crystal, in OFR2."], "caution": "Some of these results are doubtful; see the notes after them.", "structure": {"cell": {"a": 2.934, "c": 5.713}, "sites": [["Cd", "2c", "1/3", "2/3", 0.25]], "relaxed_in": "OFR2", "starting_structure": "a measured one from the Crystallography Open Database"}, "values": {"bulk_modulus_in_GPa": 53, "shear_modulus_in_GPa": 24, "Young's_modulus_in_GPa": 63}, "notes_on_the_results": {"notes": ["Elastic constants in GPa (atoms relaxed under strains of about 2%, x along a and y in the plane of a and b): C₁₁ = 133, C₁₂ = 53.6, C₁₃ = 36.0, C₃₃ = 45.0, C₄₄ = 16.7.", "A polycrystal, by Hill's mean: bulk modulus 53.1 GPa, shear modulus 24.1 GPa, Young's modulus 62.8 GPa, Poisson's ratio 0.30. The crystal is so anisotropic that the mean is only a rough guide, since Reuss's and Voigt's bounds put the bulk modulus between 43.8 and 62.5 GPa."]}, "run_times": {"this_calculation": ["The learned potential PET-OMat, finite-difference Hessian to precondition DFT's relaxation, 4 runs (2 atoms): 1 to 7 s each on 4 vCPUs (Intel Xeon), summing to 16 s.", "VASP, OFR2 relaxation in a fixed cell for the elastic constants, 2 runs (2 atoms, 11,760 k-points, 1 step): 2.2 to 5.1 min each on 16 vCPUs (AMD EPYC).", "VASP, OFR2 relaxation in a fixed cell for the elastic constants, 2 runs (2 atoms, 11,760 k-points, 3 steps): 28 to 34 min each on 32 vCPUs.", "Together these used 35 vCPU-hours."]}}